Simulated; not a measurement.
{"formula": "Mg4Ir3Cu", "space_group": "I4/mmm", "property": "Mössbauer parameters", "of": {"nucleus": "193Ir"}, "method": {"name": "r²SCAN", "program": "dft", "known_error": "These runs use's own PAW data, which differ from the ground state's."}, "notes": ["Spin–orbit coupling is left out, which can move the gradients at and beside Ir. In our tests it moved some heavy elements' by next to nothing, and Bi's in Bi₂Se₃ by over half."], "caution": "Some of these results are doubtful; see the notes after them.", "values": {"sites": {"Ir1": {"isomer_shift_mm_per_s": 0.05, "quadrupole_splitting_mm_per_s": -2.31, "Vzz_1e21_V_per_m2": -15.0, "asymmetry": 0, "Vzz_axis": "along c"}, "Ir2": {"isomer_shift_mm_per_s": -0.26, "quadrupole_splitting_mm_per_s": 0.66, "Vzz_1e21_V_per_m2": 4.25, "asymmetry": 0, "Vzz_axis": "along c"}}, "mean_isomer_shift_mm_per_s": -0.15}, "structure": {"cell": {"a": 4.393, "c": 12.249}, "sites": [["Mg", "8g", 0, 0.5, 0.1266], ["Ir", "2a", 0, 0, 0], ["Ir", "4e", 0, 0, 0.2489], ["Cu", "2b", 0, 0, 0.5]], "relaxed_in": "r²SCAN", "starting_structure": "a calculated one from the Alexandria database"}, "ground_state": {"method": "r²SCAN", "program": "dft", "energy_above_hull_meV_per_atom": 56, "magnetic_order": "none"}, "notes_on_the_results": {"notes": ["The parameters are for atoms at rest. Velocities are for the γ ray of 73 keV. The splitting has the sign of eQVzz, for the ground level's tabulated quadrupole moment Q of +751 mb (Stone, IAEA, INDC(NDS)-0833, 2021). A site's number counts its element's sites in the structure's order.", "At Ir2, a coarser mesh of k-points changes the quadrupole splitting by 0.03 mm/s.", "By Löwdin's projections in the DFT code, Ir1's d orbitals hold 8.73 electrons, and dxy + dx²−y² − (dxz + dyz)/2 − dz² is +0.07, with z along the axis of Vzz; Ir2's d orbitals hold 8.63 electrons, and dxy + dx²−y² − (dxz + dyz)/2 − dz² is −0.04, with z along the axis of Vzz. These counts move charge from anions to cations, so they compare only between sites with like neighbours, and to about 0.03 electron. A positive imbalance makes Vzz more positive, but uneven p orbitals, which aren't counted, often outweigh it.", "The isomer shift is against Ir metal, from the density at the nucleus by a straight line that is fitted to the measured shifts of 7 sites. So few sites make the known error itself unsure, and five of them are complex ions, which we calculated in salts of our own choice."]}, "run_times": {"this_property": ["r²SCAN single point with electric field gradients (8 atoms, 4,000 k-points): 39 s on 4 vCPUs (Intel Xeon).", "r²SCAN single point with electric field gradients on a coarser k-mesh as a check (8 atoms, 1,600 k-points): 59 s on 4 vCPUs (Intel Xeon).", "r²SCAN single point (8 atoms, 800 k-points): 31 s on 4 vCPUs (Intel Xeon).", "Together these used 8.6 vCPU-minutes."]}}